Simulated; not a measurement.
{"formula": "BaPaZnP3", "space_group": "P2_1/m", "property": "relaxed structure and formation energy", "method": {"name": "r²SCAN+rVV10", "program": "dft", "known_error": "On compounds of Pa to Cm in our tests, with or without rVV10, it missed over 50 measured formation enthalpies by 0.07 to 0.08 eV per atom and 147 volumes by 2.2% on average. Its competing phases and elements may have used any of our builds. Put on one zero, their energies agreed within 0.13 meV per atom in nine of ten, but about one magnetic run in fifty ended in another state."}, "notes": ["A learned potential took the relaxation's first steps, and DFT finished it. No distortion of lower symmetry was looked for, except any that an order of spins or orbitals brings, so the crystal may be unstable against one.", "The values with spin–orbit coupling rest on a further run, with no atom moved. All the others leave it out. With Pa to Cm we haven't tested the coupling's effect on the formation energy against measurement, and it can differ much between functionals and between programs.", "The hull is built from a list of measured and predicted phases of these elements, in the same method. Most of those were relaxed by a learned potential and then loosely by DFT, which in a few left the potential's cell as it was.", "In our tests the cohesive energies of Th to Cm missed by up to 1 eV per atom.", "A label such as P1 counts that element's sites, in the structure's order.", "Our list of phases has no other structure of this formula, so none was compared.", "Few compounds of Pa have been made, so a missing competing phase is likelier than usual.", "Protactinium has no stable isotope, so this crystal is radioactive."], "caution": "Some of these results are doubtful; see the notes after them.", "values": {"formation_energy_eV_per_atom": -1.087, "energy_above_hull_meV_per_atom": 29, "cohesive_energy_eV_per_atom": 4.66, "band_gap_eV": 1.01, "gap_is_direct": false, "least_direct_gap_eV": 1.07, "density_g_per_cm3": 5.65, "volume_Å3_per_atom": 25.82, "magnetic_order": "none", "formation_energy_with_spin_orbit_eV_per_atom": -1.098, "band_gap_with_spin_orbit_eV": 0.99, "least_direct_gap_with_spin_orbit_eV": 1.05, "dimensions_of_bonding": 3, "is_polar": false, "nearest_neighbours_Å": {"Zn–P": 2.38, "Pa–P": 2.75, "Ba–P": 3.3}, "neighbours": {"Ba": "7 P (4 at 3.30, 1 at 3.31 and 2 at 3.35 Å)", "Pa": "6 P (2 at 2.75, 3 at 2.76 and 1 at 2.77 Å) and 2 Zn at 3.30 Å [PaP₆ octahedron, angles 83 to 96°]", "Zn": "4 P (1 at 2.38, 2 at 2.46 and 1 at 2.48 Å), 2 Zn at 2.85 Å and 2 Pa at 3.30 Å [ZnP₄ tetrahedron]", "P1": "1 Zn at 2.38 Å, 2 Pa at 2.75 Å and 3 Ba (1 at 3.31 and 2 at 3.35 Å)", "P2": "3 Pa (2 at 2.76 and 1 at 2.77 Å) and 2 Ba at 3.30 Å", "P3": "3 Zn (2 at 2.46 and 1 at 2.48 Å), 1 Pa at 2.76 Å and 2 Ba at 3.30 Å"}, "shortest_distances_of_other_pairs_Å": {"Ba–Zn": 3.63}, "lowest_mixture_of_other_formulas": [{"formula": "BaZn2P2", "space_group": "Pnma", "share_of_atoms": 0.417, "formation_energy_eV_per_atom": -0.853, "structure_is_by_analogy": true}, {"formula": "Ba2PaP3", "space_group": "C2/m", "share_of_atoms": 0.25, "formation_energy_eV_per_atom": -1.369, "structure_is_from": "Alexandria"}, {"formula": "PaP2", "space_group": "P4/nmm", "share_of_atoms": 0.188, "formation_energy_eV_per_atom": -1.169, "structure_is_from": "the Materials Project"}, {"formula": "Pa3P4", "space_group": "I-43d", "share_of_atoms": 0.146, "formation_energy_eV_per_atom": -1.364, "structure_is_from": "the Materials Project"}], "energy_above_that_mixture_meV_per_atom": 29}, "structure": {"cell": {"a": 8.622, "b": 4.094, "c": 9.109, "beta": 105.5}, "sites": [["Ba", "2e", 0.1992, 0.25, 0.242], ["Pa", "2e", 0.6766, 0.25, 0.1583], ["Zn", "2e", 0.0856, 0.25, 0.5975], ["P", "2e", 0.1183, 0.25, 0.8653], ["P", "2e", 0.5398, 0.25, 0.8465], ["P", "2e", 0.793, 0.25, 0.4713]], "relaxed_in": "r²SCAN+rVV10", "before_relaxation": {"source": "a calculated one from the Alexandria database", "space_group": "P2_1/m", "cell": {"a": 8.669, "b": 4.128, "c": 9.188, "beta": 105.56}, "sites": [["Ba", "2e", 0.1977, 0.25, 0.2401], ["Pa", "2e", 0.6759, 0.25, 0.1577], ["Zn", "2e", 0.0876, 0.25, 0.5981], ["P", "2e", 0.1209, 0.25, 0.8662], ["P", "2e", 0.5386, 0.25, 0.8478], ["P", "2e", 0.7919, 0.25, 0.4703]]}}, "notes_on_the_results": {"notes": ["Through its 7 P, Ba shares faces with 2 Ba, edges with 2 Ba, 4 Pa and 3 Zn, and corners with 6 Pa and 3 Zn. Through its 6 P, Pa shares edges with 4 Ba, 4 Pa and 2 Zn, and corners with 6 Ba and 1 Zn. Through its 4 P, Zn shares edges with 3 Ba, 2 Pa and 2 Zn, and corners with 3 Ba, 1 Pa and 2 Zn (Zn–P–Zn 113°).", "The formation energy is relative to bcc Ba, tetragonal Pa, hcp Zn and black P (measured enthalpies usually start from red P or else from white P, which lies higher).", "No moments survive from a start with parallel spins.", "The band gap is indirect, from the zone-boundary point k = (0.5, 0, 0) to Γ. The least direct gap lies at Γ. Here k is in the reciprocal axes of the conventional cell.", "At its size, the gap in r²SCAN+rVV10 is typically 20 to 40% too narrow, by our tests, and can be under half the real one."]}, "run_times": {"relaxation_and_ground_state": ["The learned potential PET-MAD, first guess at the structure, which DFT may not use (12 atoms): 9 s on 4 vCPUs (AMD EPYC).", "r²SCAN+rVV10 single point, 2 runs (12 atoms): 9 s (24 k-points) and 28 s (36 k-points, spin-polarised) on 4 vCPUs (Intel Xeon).", "r²SCAN+rVV10 single point (12 atoms, 120 k-points): 9 s on 16 vCPUs (Intel Xeon).", "r²SCAN+rVV10 relaxation (12 atoms, 60 k-points, 7 steps): 8 s on 16 vCPUs (Intel Xeon).", "r²SCAN+rVV10 single point with band energies (12 atoms, 36 k-points, bands at 86 k-points): 9 s on 16 vCPUs (Intel Xeon).", "r²SCAN+rVV10 single point with band energies (12 atoms, 36 k-points, bands at 27 k-points): 17 s on 4 vCPUs (Intel Xeon).", "r²SCAN+rVV10+SOC single point with band energies (12 atoms, 24 k-points, bands at 13 k-points): 12 s on 16 vCPUs (Intel Xeon).", "Together these used 14 vCPU-minutes."]}}